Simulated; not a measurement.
{"formula": "Pd3Zn10", "space_group": "Cm", "property": "electric field gradients and quadrupole couplings", "method": {"name": "r²SCAN", "program": "our DFT code", "known_error": "In our tests on 74 crystals, 83 quadrupole couplings of various elements lay typically 10% from the measured ones, and within 25% four times in five, though small ones can be far off."}, "notes": ["The gradients are for atoms at rest. Vzz is the tensor's principal value of largest size. A coupling is the size of eQVzz/h, for the isotope's tabulated quadrupole moment Q (Stone, IAEA, INDC(NDS)-0833, 2021). A site's number counts its element's sites in the structure's order.", "At Pd1, Pd2, Pd3 and Pd4, a coarser mesh of k-points may change the gradient by up to a quarter, or by 0.04 × 10²¹ V/m² where it is small."], "caution": "Some of these results are doubtful; see the notes after them.", "values": {"sites": {"Pd1": {"Vzz_1e21_V_per_m2": 3.23, "asymmetry": 0.82, "isotope": "105Pd", "quadrupole_coupling_size_MHz": 51.6, "highest_NQR_line_MHz": 14.1}, "Pd2": {"Vzz_1e21_V_per_m2": 1.8, "asymmetry": 0.41, "isotope": "105Pd", "quadrupole_coupling_size_MHz": 28.7, "highest_NQR_line_MHz": 8.34}, "Pd3": {"Vzz_1e21_V_per_m2": -3.09, "asymmetry": 0.77, "isotope": "105Pd", "quadrupole_coupling_size_MHz": 49.2, "highest_NQR_line_MHz": 13.5}, "Pd4": {"Vzz_1e21_V_per_m2": 4.65, "asymmetry": 0.32, "isotope": "105Pd", "quadrupole_coupling_size_MHz": 74.2, "highest_NQR_line_MHz": 21.8}, "Zn1": {"Vzz_1e21_V_per_m2": 4.31, "asymmetry": 0.02, "Vzz_axis": "along b", "isotope": "67Zn", "quadrupole_coupling_size_MHz": 12.7, "highest_NQR_line_MHz": 3.81}, "Zn2": {"Vzz_1e21_V_per_m2": -4.51, "asymmetry": 0.66, "Vzz_axis": "towards a neighbouring Pd", "isotope": "67Zn", "quadrupole_coupling_size_MHz": 13.3, "highest_NQR_line_MHz": 3.72}, "Zn3": {"Vzz_1e21_V_per_m2": 5.96, "asymmetry": 0.42, "Vzz_axis": "along c", "isotope": "67Zn", "quadrupole_coupling_size_MHz": 17.6, "highest_NQR_line_MHz": 5.11}, "Zn4": {"Vzz_1e21_V_per_m2": 3.08, "asymmetry": 0.07, "Vzz_axis": "at 88° to its shortest bond (to Zn)", "isotope": "67Zn", "quadrupole_coupling_size_MHz": 9.1, "highest_NQR_line_MHz": 2.73}, "Zn5": {"Vzz_1e21_V_per_m2": -6.29, "asymmetry": 0.95, "Vzz_axis": "at 18° to its shortest bond (to Pd)", "isotope": "67Zn", "quadrupole_coupling_size_MHz": 18.6, "highest_NQR_line_MHz": 4.95}, "Zn6": {"Vzz_1e21_V_per_m2": 4.17, "asymmetry": 0.04, "Vzz_axis": "at 78° to its shortest bond (to Zn)", "isotope": "67Zn", "quadrupole_coupling_size_MHz": 12.3, "highest_NQR_line_MHz": 3.69}, "Zn7": {"Vzz_1e21_V_per_m2": 6.93, "asymmetry": 0.46, "Vzz_axis": "at 87° to its shortest bond (to Pd)", "isotope": "67Zn", "quadrupole_coupling_size_MHz": 20.4, "highest_NQR_line_MHz": 5.9}, "Zn8": {"Vzz_1e21_V_per_m2": 5.34, "asymmetry": 0.77, "Vzz_axis": "at 89° to its shortest bond (to Zn)", "isotope": "67Zn", "quadrupole_coupling_size_MHz": 15.7, "highest_NQR_line_MHz": 4.33}, "Zn9": {"Vzz_1e21_V_per_m2": 4.51, "asymmetry": 0.64, "Vzz_axis": "at 50° to its shortest bond (to Zn)", "isotope": "67Zn", "quadrupole_coupling_size_MHz": 13.3, "highest_NQR_line_MHz": 3.73}, "Zn10": {"Vzz_1e21_V_per_m2": -5.13, "asymmetry": 0.52, "Vzz_axis": "at 33° to its shortest bond (to Zn)", "isotope": "67Zn", "quadrupole_coupling_size_MHz": 15.1, "highest_NQR_line_MHz": 4.33}, "Zn11": {"Vzz_1e21_V_per_m2": -7.8, "asymmetry": 0.59, "Vzz_axis": "towards a neighbouring Pd", "isotope": "67Zn", "quadrupole_coupling_size_MHz": 23.0, "highest_NQR_line_MHz": 6.51}, "Zn12": {"Vzz_1e21_V_per_m2": -7.59, "asymmetry": 0.24, "Vzz_axis": "at 13° to its shortest bond (to Pd)", "isotope": "67Zn", "quadrupole_coupling_size_MHz": 22.4, "highest_NQR_line_MHz": 6.64}, "Zn13": {"Vzz_1e21_V_per_m2": -4.4, "asymmetry": 0.38, "Vzz_axis": "at 50° to its shortest bond (to Zn)", "isotope": "67Zn", "quadrupole_coupling_size_MHz": 13.0, "highest_NQR_line_MHz": 3.79}}}, "structure": {"cell": {"a": 9.013, "b": 12.779, "c": 7.758, "beta": 124.37}, "sites": [["Pd", "2a", 0, 0, 0], ["Pd", "2a", 0.3631, 0, 0.6816], ["Pd", "4b", 0.0481, 0.3281, 0.3618], ["Pd", "4b", 0.1841, 0.1827, 0.9829], ["Zn", "2a", 0.0079, 0, 0.3566], ["Zn", "2a", 0.1091, 0, 0.752], ["Zn", "2a", 0.3578, 0, 0.1489], ["Zn", "2a", 0.604, 0, 0.5874], ["Zn", "2a", 0.7091, 0, 0.984], ["Zn", "2a", 0.7148, 0, 0.3389], ["Zn", "4b", 0.0338, 0.3234, 0.7001], ["Zn", "4b", 0.1792, 0.1733, 0.624], ["Zn", "4b", 0.2482, 0.1127, 0.3412], ["Zn", "4b", 0.3151, 0.3117, 0.3167], ["Zn", "4b", 0.361, 0.3629, 0.689], ["Zn", "4b", 0.4221, 0.3199, 0.0639], ["Zn", "4b", 0.4845, 0.1333, 0.9922]], "relaxed_in": "r²SCAN", "starting_structure": "a calculated one from the Materials Project"}, "ground_state": {"method": "r²SCAN", "program": "our DFT code", "energy_above_hull_meV_per_atom": 7, "magnetic_order": "none"}, "notes_on_the_results": {"notes": ["The gradient at Pd1, Pd2, Pd3 and Pd4 is what is left of large parts that cancel. In our repeats of gradients over 0.3 × 10²¹ V/m² that passed our other checks, our DFT code's and VASP's sizes differed by over a quarter at 3 of 36 sites of Pd and 12 of 55 of Pt.", "Where the asymmetry is near 1, Vzz's sign and axis say little."]}, "run_times": {"this_property": ["Our DFT code, r²SCAN single point with electric field gradients, 2 runs (26 atoms): 66 s (160 k-points) and 1.7 min (256 k-points) on 16 vCPUs (Intel Xeon)."]}}